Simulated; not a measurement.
{"formula": "ZnS", "space_group": "P6_3mc", "property": "point defect", "of": {"defect": "In on Zn's site"}, "method": {"name": "DD-RSH-CAM supercell at one k-point, with the atoms relaxed from where r²SCAN left them after a search in PBEsol, and corrected for its size, with r²SCAN's changes of energy in a larger supercell of 96 atoms", "program": "VASP 6.6.1, with our DFT code for the band gap and the permittivities, and pydefect 0.10.1 for the correction", "known_error": "Seventeen donors' levels were 0.19 eV from measured ones on average, but the six deeper than 0.1 eV were 0.4 off and the worst 1.7; those tests had no larger supercell and no relaxation in the hybrid."}, "notes": ["Charges from +1 to −1 were calculated, in a supercell of 48 atoms whose images lie 9.8 Å apart. There, at one mean-value k-point, away from Γ, VASP relaxed 13 defect structures with PBEsol, and then, with r²SCAN, the best at each charge that the defect held. A relaxation stops, often at its first step in the second functional, once it is predicted to gain under 4 meV more in the first or 8 meV in the second, and that gain is counted. One that runs out of steps may have up to 50 meV left. The size correction (after Kumagai and Oba) uses a static permittivity of 8.2 to 8.8 by axis.", "Only the nearest neighbours are listed, so longer bonds may be left out.", "The remaining notes are on the crystal's structure and ground state.", "The gap in r²SCAN is typically 20 to 30% too narrow, by our tests."], "caution": "Some of these results are doubtful; see the notes after them.", "structure": {"cell": {"a": 3.806, "c": 6.245}, "sites": [["Zn", "2b", "1/3", "2/3", 0], ["S", "2b", "1/3", "2/3", 0.3743]], "relaxed_in": "r²SCAN", "starting_structure": "a measured one from the Crystallography Open Database"}, "values": {"host_band_gap_eV": 4.15, "stable_charges": [1, -1], "further_charges_may_be_stable": true, "transition_levels": [{"charges": "+1/-1", "above_valence_band_eV": 3.65, "below_conduction_band_eV": 0.51}]}, "ground_state": {"method": "r²SCAN", "program": "our DFT code", "energy_above_hull_meV_per_atom": 0, "magnetic_order": "none"}, "notes_on_the_results": {"notes": ["VASP then relaxed the perfect cell and four of the defect's structures in DD-RSH-CAM, on the same lattice. The perfect cell's atoms hardly moved. The valence-band top is the perfect cell's highest level, moved by r²SCAN's step from its k-point to the true top, and the gap of 4.2 eV is DD-RSH-CAM's by our DFT code. DD-RSH-CAM's share of exact exchange falls from 100% at short range to 19% at long range, which is the inverse of the crystal's electronic permittivity, and is half way between at 0.4 Å.", "With r²SCAN, VASP also relaxed the states that are stable or nearly so in a larger supercell, of 96 atoms whose images lie 12.5 Å apart, and corrected them likewise. That changed their energies by 0.00 eV at +1, −0.04 eV at 0 and +0.02 eV at −1. DD-RSH-CAM wasn't run in that cell, and its energies at those charges are given the same changes.", "As the Fermi level rises through the gap, the defect's charge goes from +1 to −1. (+1/−1) lies 3.65 eV above the valence-band top and 0.51 eV below the conduction-band bottom. It takes more than one electron at once, but there the charge 0 lies 0.00 eV higher, so near that a negative U isn't shown.", "Counting from the valence-band top, the study from r²SCAN's energies, in HSE06's gap of 3.4 eV, has (+1/0) at 2.72 eV; (0/−1) unsettled at 3.40 eV. That puts (+1/0) 0.72 eV below HSE06's conduction-band bottom. That study's energy at a charge of 0 isn't plain r²SCAN's, whose self-interaction tends to spread a carrier. The trapped electron's energy is taken from its orbital, as calculated in the same structure without that carrier. Not all of that study's levels are settled.", "At a charge of +1, it has 4 S at 2.42 Å, where Zn had 4 S at 2.33 Å. At a charge of −1, it has 4 S at 2.68 to 3.04 Å, where Zn had 4 S at 2.33 Å, and lies 0.5 Å off the site, and one S atom has moved 1.2 Å away from the defect's site.", "The defect's own relaxation in DD-RSH-CAM gained 0.10 eV at +1, 0.09 eV at 0 and 0.24 eV at −1. With self-interaction taken out, the study in r²SCAN traps an electron 0.72 eV from the conduction-band bottom, at a charge of 0. Methods can differ by half an eV or more on such a carrier, even on one structure.", "The following capture's numbers are only for information, and aren't settled, since one of its two states isn't counted as stable. At a charge of −1 the defect can capture a hole from the valence-band top, which frees 3.64 eV. The atoms then move, by 7.5 amu^½ Å in mass-weighted distance, and give 1.02 eV to phonons, so the emission peaks at 2.62 eV. Of that relaxation, 0.13 eV is the correction for the cell's size, mostly for the ions' polarisation beyond it. The motion and its forces are only those within the cell. By the forces that set off that motion, the phonons' mean energy is 23 meV, and so the Huang–Rhys factor is 45. That makes the band 0.36 eV wide at half its height in the cold, and 0.56 eV at 300 K. The two states' parabolas cross 1.7 eV up, which is the classical barrier to capture without light. Any error in DD-RSH-CAM's gap passes into these energies. This capture is at the level (0/−1), 3.64 eV above the valence-band top and 0.51 eV below the conduction-band bottom. That isn't among the levels above, since the state at a charge of 0 misses being stable by 0.00 eV where it comes nearest. In that state, with one unpaired electron and 45% of the atoms' spin on one In, it has 4 S at 2.58 Å, where Zn had 4 S at 2.33 Å.", "Another form of this crystal is 3 meV per atom lower, so this one may be unstable to a distortion that this supercell can't hold."]}, "run_times": {"this_property": ["Our DFT code, r²SCAN DFPT permittivity and Born charges with their ground state (4 atoms, 245 k-points, further k-points of its own for the field's response): 11 s on 4 vCPUs (Intel Xeon 6975P-C).", "Our DFT code, RPA@r²SCAN dielectric matrix at one q-point with its ground state (4 atoms, 2×2×2 k-mesh, 703 empty bands, 150 eV screening cutoff): 4 s on 4 vCPUs (AMD EPYC).", "Our DFT code, DD-RSH-CAM single point (4 atoms, 144 k-points): 20 s on 16 vCPUs (AMD EPYC).", "Our DFT code, r²SCAN single point (4 atoms, 144 k-points): 4 s on 4 vCPUs (Intel Xeon 6975P-C).", "Our DFT code, HSE06 single point (4 atoms, 144 k-points): 5 s on 16 vCPUs (AMD EPYC).", "Our DFT code, r²SCAN single point with band energies (4 atoms, 320 k-points, bands at 4 k-points): 2 s on 4 vCPUs (AMD EPYC 9R45).", "Our DFT code, r²SCAN DFPT Γ-point phonons, permittivity and Born charges with their ground state (4 atoms, 245 k-points, further k-points of its own for the field's response): 39 s on 4 vCPUs (Intel Xeon Platinum 8488C).", "pydefect, finite-size charge corrections, 23 runs: 2 to 5 s each on 4 vCPUs (AMD EPYC), summing to 60 s.", "Its runs, timed or not, include those on the perfect crystal, and the semilocal search for the defect's structures."]}}